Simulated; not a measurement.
{"formula": "Cu3Au", "space_group": "Pm-3m", "property": "the elastic constants, and the bulk, shear and Young's moduli", "method": {"name": "small strains, starting from the crystal as relaxed in BEEF-vdW", "program": "VASP 6.6.1", "run_in": "BEEF-vdW", "as_run": ["VASP strained the relaxed crystal, in BEEF-vdW."], "in_general": "The cell is strained slightly along each independent direction, its atoms are relaxed, and the elastic constants are read from the stresses, in the ground state's own method and magnetic order. The moduli are Hill's means for a dense polycrystal at 0 K. They say how a perfect crystal gives at first, and nothing of when it yields or breaks. Our DFT code, VASP or ABINIT gives the forces and stresses, and our own scripts fit the constants to them. Outside our DFT code they also relax the atoms, and they correct VASP's stress for its cutoff."}, "notes": ["VASP strained the relaxed crystal, in BEEF-vdW."], "structure": {"cell": {"a": 3.823}, "sites": [["Cu", "3c", 0, 0.5, 0.5], ["Au", "1a", 0, 0, 0]], "relaxed_in": "BEEF-vdW", "starting_structure": "a measured one from the Crystallography Open Database"}, "values": {"bulk_modulus_in_GPa": 123, "shear_modulus_in_GPa": 39, "Young's_modulus_in_GPa": 107}, "notes_on_the_results": {"notes": ["Elastic constants in GPa (atoms relaxed under strains of about 2%): C₁₁ = 152, C₁₂ = 108, C₄₄ = 58.8.", "A polycrystal, by Hill's mean: bulk modulus 123 GPa, shear modulus 39.5 GPa, Young's modulus 107 GPa, Poisson's ratio 0.35."]}, "run_times": {"this_calculation": ["The learned potential PET-OMat, finite-difference Hessian to precondition DFT's relaxation, 2 runs (4 atoms): 1 s each on 4 vCPUs (AMD EPYC).", "VASP, BEEF-vdW relaxation in a fixed cell for the elastic constants, 2 runs (4 atoms, 19×19×19 k-mesh, 1 step): 3.0 to 4.7 min each on 16 vCPUs.", "Together these used 2.1 vCPU-hours."]}}